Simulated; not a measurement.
{"formula": "Ni3(AsO4)2", "space_group": "P-1", "property": "electric field gradients and quadrupole couplings", "method": {"name": "r²SCAN+U (U = 2.4 eV on Ni)", "program": "our DFT code", "known_error": "In our tests on 74 crystals, none a known magnet or with a U, 83 quadrupole couplings lay typically 10% from the measured ones, but small ones can be far off, and in four salts with nearly degenerate d orbitals Fe's Mössbauer splittings were mostly 1.6 to 3 times too large."}, "notes": ["The gradients are for atoms at rest. Vzz is the tensor's principal value of largest size. A coupling is the size of eQVzz/h, for the isotope's tabulated quadrupole moment Q (Stone, IAEA, INDC(NDS)-0833, 2021). A site's number counts its element's sites in the structure's order.", "The gradients are those of the magnetic state, whose order, uneven filling of the orbitals or slight distortion can give a site a gradient or an asymmetry that the structure's symmetry forbids. Where it makes a site's atoms differ, the largest is given. An NQR line leaves out the hyperfine field of that order, which would split it.", "The remaining notes are on the crystal's structure and ground state.", "In our tests on oxides of divalent Mn or Ni, the gap in r²SCAN with a U was mostly too narrow, by up to 1.8 eV.", "r²SCAN+U can choose the wrong magnetic order, or give one to a crystal that really has none."], "caution": "Some of these results are doubtful; see the notes after them.", "values": {"sites": {"Ni1": {"Vzz_1e21_V_per_m2": -12.1, "asymmetry": 0.93, "isotope": "61Ni", "quadrupole_coupling_size_MHz": 47.5, "highest_NQR_line_MHz": 26.9}, "Ni2": {"Vzz_1e21_V_per_m2": 2.0, "asymmetry": 0.98, "isotope": "61Ni", "quadrupole_coupling_size_MHz": 7.83, "highest_NQR_line_MHz": 4.5}, "As": {"Vzz_1e21_V_per_m2": 4.46, "asymmetry": 0.2, "Vzz_axis": "at 69° to its shortest bond (to O)", "isotope": "75As", "quadrupole_coupling_size_MHz": 33.5, "highest_NQR_line_MHz": 16.9}, "O1": {"Vzz_1e21_V_per_m2": 13.3, "asymmetry": 0.6, "isotope": "17O", "quadrupole_coupling_size_MHz": 8.24, "highest_NQR_line_MHz": 2.33}, "O2": {"Vzz_1e21_V_per_m2": 12.5, "asymmetry": 0.68, "isotope": "17O", "quadrupole_coupling_size_MHz": 7.75, "highest_NQR_line_MHz": 2.16}, "O3": {"Vzz_1e21_V_per_m2": 14.1, "asymmetry": 0.59, "isotope": "17O", "quadrupole_coupling_size_MHz": 8.73, "highest_NQR_line_MHz": 2.47}, "O4": {"Vzz_1e21_V_per_m2": 12.9, "asymmetry": 0.38, "isotope": "17O", "quadrupole_coupling_size_MHz": 7.96, "highest_NQR_line_MHz": 2.32}}}, "structure": {"cell": {"a": 5.037, "b": 5.186, "c": 6.509, "alpha": 60.9, "beta": 78.53, "gamma": 70.4}, "sites": [["Ni", "1a", 0, 0, 0], ["Ni", "2i", 0.2532, 0.1656, 0.3653], ["As", "2i", 0.3664, 0.375, 0.7745], ["O", "2i", 0.1731, 0.7247, 0.5902], ["O", "2i", 0.2011, 0.2281, 0.0426], ["O", "2i", 0.3185, 0.5993, 0.196], ["O", "2i", 0.3403, 0.1168, 0.6861]], "relaxed_in": "r²SCAN+U (U = 2.4 eV on Ni)", "starting_structure": "a calculated one from the Open Quantum Materials Database"}, "ground_state": {"method": "r²SCAN+U", "program": "our DFT code", "energy_above_hull_meV_per_atom": 59, "magnetic_order": "antiferromagnetic"}, "notes_on_the_results": {"notes": ["By Löwdin's projections, As's p orbital along the axis of Vzz holds 0.68 electrons, and the two across it 0.67 each on average. These counts move charge from anions to cations, so they compare only between sites with like neighbours, and to about 0.03 electron. In our tests an imbalance of under 0.2 electron followed the gradient poorly.", "The gradient at Ni1 and Ni2 is less sure than the known error says. In our repeats of gradients over 0.3 × 10²¹ V/m² that passed our other checks, our DFT code's and VASP's sizes differed by over a quarter at 17 of 48 sites of Ni and 12 of 44 of Ir, against 4% of all others.", "Where the asymmetry is near 1, Vzz's sign and axis say little.", "The remaining notes are on the crystal's structure and ground state.", "The crystal lies 59 meV per atom above another structure of this formula, a measured one (COD 9007685) in space group Cmce."]}, "run_times": {"this_property": ["Our DFT code, r²SCAN+U single point with electric field gradients (26 atoms, 168 k-points, spin-polarised): 83 s on 16 vCPUs (AMD EPYC).", "Our DFT code, r²SCAN+U single point (26 atoms, 168 k-points, spin-polarised): 2.1 min on 16 vCPUs (AMD EPYC).", "Together these used 55 vCPU-minutes."]}}